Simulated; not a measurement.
{"formula": "Ni3InSn5", "space_group": "C2/m", "property": "relaxed structure and formation energy", "method": {"name": "r²SCAN", "program": "dft", "known_error": "On alloys and other crystals with few anions or none in our tests, it missed measured formation enthalpies by 0.05 eV per atom and volumes by 1.5% on average. Its competing phases and elements may have used any of our builds. Put on one zero, their energies agreed within 0.13 meV per atom in nine of ten, but about one magnetic run in fifty ended in another state."}, "notes": ["A learned potential took the relaxation's first steps, and DFT finished it. No distortion of lower symmetry was looked for, except any that an order of spins or orbitals brings, so the crystal may be unstable against one.", "The values with spin–orbit coupling rest on a further run, with no atom moved. All the others leave it out.", "The hull is built from a list of measured and predicted phases of these elements, in the same method. Most of those were relaxed by a learned potential and then loosely by DFT, which in a few left the potential's cell as it was.", "In our tests the cohesive energies of 22 transition metals missed by 0.4 eV per atom on average, and a compound carries its elements' errors in proportion.", "The states at the Fermi level are averaged over about 0.1 eV.", "A label such as Ni1 counts that element's sites, in the structure's order.", "Our list of phases has no other structure of this formula, so none was compared.", "r²SCAN puts grey tin, the reference for Sn, about 0.1 eV per atom too far below white tin, the metal (against the real difference in Mehl et al., arXiv:2010.07168). So a metal's formation energy can be about 0.1 eV too high for each Sn atom, as our fit to measured intermetallics also finds, with a wide scatter. That changes its energy above the hull only where elemental Sn is a competing phase."], "structure": {"cell": {"a": 11.183, "b": 8.53, "c": 9.323, "beta": 118.06}, "sites": [["Ni", "2a", 0, 0, 0], ["Ni", "2c", 0, 0, 0.5], ["Ni", "4i", 0.3314, 0, 0.8316], ["Ni", "4i", 0.337, 0, 0.3301], ["In", "4i", 0.0992, 0, 0.3092], ["Sn", "4g", 0, 0.2901, 0], ["Sn", "4i", 0.2338, 0, 0.0239], ["Sn", "4i", 0.4251, 0, 0.6359], ["Sn", "8j", 0.1625, 0.2102, 0.6639]], "relaxed_in": "r²SCAN", "before_relaxation": {"source": "a calculated one from the Alexandria database", "space_group": "C2/m", "cell": {"a": 11.25, "b": 8.69, "c": 9.474, "beta": 119.28}, "sites": [["Ni", "2a", 0, 0, 0], ["Ni", "2c", 0, 0, 0.5], ["Ni", "4i", 0.3325, 0, 0.8316], ["Ni", "4i", 0.3355, 0, 0.3294], ["In", "4i", 0.0965, 0, 0.3091], ["Sn", "4g", 0, 0.2875, 0], ["Sn", "4i", 0.2354, 0, 0.0227], ["Sn", "4i", 0.425, 0, 0.6363], ["Sn", "8j", 0.1637, 0.2123, 0.6632]]}}, "values": {"formation_energy_eV_per_atom": -0.077, "energy_above_hull_meV_per_atom": 82, "cohesive_energy_eV_per_atom": 3.71, "band_gap_eV": 0.0, "states_at_fermi_level_per_eV_per_atom": 0.28, "unenhanced_sommerfeld_coefficient_mJ_per_K2_per_mol_of_atoms": 0.67, "density_g_per_cm3": 7.48, "volume_Å3_per_atom": 21.8, "magnetic_order": "none", "formation_energy_with_spin_orbit_eV_per_atom": -0.075, "band_gap_with_spin_orbit_eV": 0.0, "states_at_fermi_level_with_spin_orbit_per_eV_per_atom": 0.28, "dimensions_of_bonding": 3, "is_polar": false, "nearest_neighbours_Å": {"Ni–Sn": 2.47, "Ni–In": 2.5}, "neighbours": {"Ni1 and Ni2": "4 Sn at 2.47 to 2.52 Å and 2 In at 2.50 to 2.56 Å", "Ni3": "6 Sn (1 at 2.49, 1 at 2.50 and 4 at 2.54 Å) [octahedron]", "Ni4": "5 Sn (2 at 2.47, 2 at 2.53 and 1 at 2.54 Å) and 1 In at 2.57 Å", "In": "3 Ni (1 at 2.50, 1 at 2.56 and 1 at 2.57 Å)", "Sn1, Sn2, Sn3 and Sn4": "3 Ni at 2.47 to 2.54 Å"}, "shortest_distances_of_other_pairs_Å": {"Sn–Sn": 3.48, "In–Sn": 3.48, "Ni–Ni": 3.53}, "lowest_mixture_of_other_formulas": [{"formula": "NiSn", "space_group": "P6_3/mmc", "share_of_atoms": 0.444, "formation_energy_eV_per_atom": -0.21}, {"formula": "NiInSn", "space_group": "F-43m", "share_of_atoms": 0.333, "formation_energy_eV_per_atom": -0.198, "structure_is_from": "OQMD"}, {"formula": "Sn", "share_of_atoms": 0.222}], "energy_above_that_mixture_meV_per_atom": 82}, "notes_on_the_results": {"notes": ["The formation energy is relative to ferromagnetic fcc Ni, tetragonal In and grey Sn.", "No lower state came from starting with parallel spins.", "Its electrons could fill whole bands, but these overlap the next by at least 1.23 eV."]}, "run_times": {"relaxation_and_ground_state": ["The learned potential PET-OMat, first guess at the structure, which DFT may not use (18 atoms): 8 s on 4 vCPUs (Intel Xeon).", "r²SCAN single point (18 atoms, 36 k-points, spin-polarised): 30 s on 4 vCPUs (Intel Xeon).", "r²SCAN single point, 4 runs (18 atoms): from 7 s (80 k-points, light settings) to 31 s (245 k-points) on 16 vCPUs, summing to 65 s.", "r²SCAN relaxation, 2 runs (18 atoms, 5 steps): 13 s (120 k-points) and 61 s (245 k-points) on 16 vCPUs.", "r²SCAN single point with band energies (18 atoms, 147 k-points, bands at 183 k-points): 44 s on 16 vCPUs (Intel Xeon).", "r²SCAN single point with density of states (18 atoms, 48 k-points, 384-point k-mesh for the density of states): 26 s on 16 vCPUs (Intel Xeon).", "r²SCAN+SOC single point with density of states (18 atoms, 48 k-points, 384-point k-mesh for the density of states): 1.8 min on 16 vCPUs (Intel Xeon).", "Together these used 86 vCPU-minutes."]}}